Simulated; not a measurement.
{"formula": "Zr5Si2Bi", "space_group": "I4/mcm", "property": "electric field gradients and quadrupole couplings", "method": {"name": "r²SCAN", "program": "dft", "known_error": "In our tests on 74 crystals, 83 quadrupole couplings of various elements lay typically 10% from the measured ones, and within 25% four times in five, though small ones can be far off."}, "notes": ["The gradients are for atoms at rest. Vzz is the tensor's principal value of largest size. A coupling is the size of eQVzz/h, for the isotope's tabulated quadrupole moment Q (Stone, IAEA, INDC(NDS)-0833, 2021, and for Bi arXiv:2503.19488). A site's number counts its element's sites in the structure's order. The gradients are calculated with harder PAW data than usual, which can change the gradients at elements other than Bi by about a tenth.", "Spin–orbit coupling is left out, which can move the gradients at and beside Bi. In our tests it moved some heavy elements' by next to nothing, and Bi's in Bi₂Se₃ by over half."], "caution": "Some of these results are doubtful; see the notes after them.", "structure": {"cell": {"a": 7.107, "c": 13.085}, "sites": [["Zr", "4c", 0, 0, 0], ["Zr", "16l", 0.1653, 0.6653, 0.1377], ["Si", "8h", 0.3714, 0.8714, 0], ["Bi", "4a", 0, 0, 0.25]], "relaxed_in": "r²SCAN", "starting_structure": "a calculated one from the Alexandria database"}, "values": {"sites": {"Zr1": {"Vzz_1e21_V_per_m2": 12.1, "asymmetry": 0.0, "isotope": "91Zr", "quadrupole_coupling_size_MHz": 51.3, "highest_NQR_line_MHz": 15.4}, "Zr2": {"Vzz_1e21_V_per_m2": 2.67, "asymmetry": 0.64, "isotope": "91Zr", "quadrupole_coupling_size_MHz": 11.3, "highest_NQR_line_MHz": 3.18}, "Si": {"Vzz_1e21_V_per_m2": 2.77, "asymmetry": 0.26}, "Bi": {"Vzz_1e21_V_per_m2": 16.4, "asymmetry": 0.0, "Vzz_axis": "along c (towards a neighbouring Zr)", "isotope": "209Bi", "quadrupole_coupling_size_MHz": 167, "highest_NQR_line_MHz": 27.8}}}, "ground_state": {"method": "r²SCAN", "program": "dft", "energy_above_hull_meV_per_atom": 0, "magnetic_order": "none"}, "notes_on_the_results": {"notes": ["By Löwdin's projections, Bi's p orbital along the axis of Vzz holds 1.20 electrons, and the two across it 1.25 each on average. These counts move charge from anions to cations, so they compare only between sites with like neighbours, and to about 0.03 electron. In our tests an imbalance of under 0.2 electron followed the gradient poorly.", "At Zr1, Zr2 and Si, a coarser mesh of k-points may change the gradient by up to a quarter, or by 0.04 × 10²¹ V/m² where it is small."]}, "run_times": {"this_property": ["r²SCAN single point with electric field gradients (16 atoms, 600 k-points, 800 eV cutoff): 33 s on 16 vCPUs (AMD EPYC).", "r²SCAN single point with electric field gradients (16 atoms, 245 k-points, 800 eV cutoff): 43 s on 4 vCPUs (AMD EPYC).", "r²SCAN single point (16 atoms, 245 k-points): 29 s on 4 vCPUs (AMD EPYC).", "Together these used 14 vCPU-minutes."]}}